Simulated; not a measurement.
{"material": "amorphous SiO₂/largely crystalline HfO₂ with an oxide layer of 50% Sr and 50% Y", "family": "dipole layers between amorphous silica and largely crystalline hafnia", "design": {"dopant": "Sr", "codopant": "Y", "share": 50}, "added_cations_1e14_per_cm2": {"Sr": 3.63, "Y": 3.63}, "method": "Learned potentials made this structure. NEP89 quenched the two films, and PET-MAD relaxed them, and then, with every mass set to 25 u, melted the middle of the stack at 5000 K, held it at 3200 K for 4.5 ps, cooled it to 1400 K in 9 ps and then to 100 K, and relaxed it. r²SCAN at 500 eV (PAW, Γ point, dipole correction) then relaxed it for up to 12 steps, towards 0.12 eV/Å. Atoms tagged 0 stayed where the potentials put them, and those tagged 2 moved as one body. The undoped stacks' and crystalline oxides' values were calculated beforehand in the DFT code, with the same PAW files. A threshold shift is the vacuum step of a blank, which is the same stack with a layer of HfO₂, less this stack's.", "check_against_measurements": "This method missed its check: for six elements, differences between mean shifts were 0.32 V off, where 0.25 was allowed and predicting no change gives 0.44. That supports a large change's direction, and not its size. The other quantities are unchecked. Measured with Sr alone, in other stacks: the most negative of five caps of unknown dose (Kirsch et al., Applied Physics Letters, 2008), whose shifts were 0.25 to 0.6 V in size (Sivasubramani et al., VLSI Symposium 2007). Measured with Y alone, in other stacks: −0.14 V for 0.1 nm of its oxide, and −0.22 V for 0.7 nm (Zheng et al., IEEE Transactions on Electron Devices, 2022).", "limits": "There is no silicon channel, gate metal or fixed charge, and the layer was put at the interface by hand. The potentials have no explicit long-range electrostatics. PET-MAD's energies favour large dipoles more than r²SCAN's do, so it probably exaggerates differences between layers. The slab's free faces can set its gap. The melt's height is fixed by an assumed volume for each oxide, which the added thickness mostly repeats.", "note": "This is one small glass. Its step scatters from glass to glass by 0.6 to 1.2 V, depending on the layer, so only the mean of many is a prediction. A state's shares are as the DFT code divides it among the atoms, and another division would give other shares.", "zero_of_the_shifts": "The blank only adds HfO₂ to HfO₂, which should shift nothing, yet its vacuum step lies 0.26 ± 0.05 V from that of the stack with no layer, for an unknown cause. So the zero of these shifts is unsure by about that much, and those from the blank were mostly more negative than the measured ones.", "threshold_shift_of_all_cells_V": {"mean": -0.611, "standard_error": 0.078, "cells": 128, "mean_from_the_stack_with_no_layer": -0.346}, "r2SCAN": {"vacuum_step_hafnia_less_silica_eV": -0.724, "slab_gap_eV": 3.909, "highest_filled_state_shares": {"O": 0.93, "Si": 0.01, "Hf": 0.0, "Sr": 0.03, "Y": 0.04}, "lowest_empty_state_shares": {"O": 0.6, "Si": 0.05, "Hf": 0.2, "Sr": 0.11, "Y": 0.04}, "threshold_shift_V": -0.738, "largest_force_left_eV_per_angstrom": 0.056, "dopants": {"Sr": {"effective_coordination_number": 4.29, "oxygen_bond_angstrom": 2.569, "share_of_its_oxygens_on_Si": 0.62, "share_of_its_oxygens_on_Hf": 0.38}, "Y": {"effective_coordination_number": 5.47, "oxygen_bond_angstrom": 2.249, "share_of_its_oxygens_on_Si": 0.39, "share_of_its_oxygens_on_Hf": 0.56}}, "Si_O_Si_bridges": 43, "oxygens_on_one_Si": 10, "O_O_bonds": 0}, "structure_from_the_learned_potentials": {"cell_angstrom": [10.5, 10.5, 29.0], "elements": "O Si O O O O O O O O O O O Si Si Si O O Si Si O O O O Si Si O Si Si O Si O Si O O O O Si O Si Si O O O Si O O O O O Si O O O O O O O Si O Si O Si O O Si Si Si Si O O O Hf O O Hf Hf O O O O O O O O O O O O Hf O O O Hf O Hf O O O O O O Hf O Hf O O Hf Hf Hf O O Hf O O O Hf Hf O O O O Hf O Hf Hf O Hf O Hf O Hf O O Hf Hf O O O Hf O O O Hf O O O Sr Y Y O O O Sr Y Y O Sr O Sr O O", "tags": "011001110001000011001101111100011001001110000010100101100001111000110011111211222221112122211112112122211122112122221122112121221122211222111212111111111111111111", "positions_angstrom": [[9.02, 7.674, 5.988], [7.858, 8.342, 12.355], [3.488, 5.567, 10.029], [6.569, 7.898, 8.598], [5.704, 0.952, 7.64], [4.039, 0.309, 14.778], [9.027, 8.515, 13.481], [2.933, 1.566, 9.737], [7.184, 9.766, 6.05], [5.627, 4.313, 5.422], [6.888, 3.154, 7.307], [1.124, 8.318, 12.055], [9.786, 10.264, 5.948], [10.114, 6.482, 6.326], [3.222, 9.884, 6.268], [6.782, 3.162, 5.679], [5.623, 5.971, 17.843], [0.883, 3.196, 11.629], [4.653, 4.762, 6.688], [9.652, 3.538, 5.963], [5.808, 6.239, 10.372], [1.04, 5.885, 10.736], [3.261, 10.345, 7.82], [5.467, 2.675, 9.706], [5.584, 6.629, 13.62], [2.027, 5.819, 9.394], [1.776, 9.789, 10.019], [4.317, 6.535, 10.996], [9.175, 4.836, 8.585], [6.327, 1.685, 5.188], [5.993, 0.391, 6.116], [7.203, 10.303, 9.862], [2.695, 0.025, 13.964], [0.166, 2.249, 5.821], [3.303, 5.57, 6.264], [0.046, 5.194, 14.27], [5.41, 5.811, 7.654], [2.508, 6.942, 6.68], [6.92, 9.668, 12.394], [4.238, 1.927, 10.691], [7.713, 8.875, 9.329], [2.224, 7.022, 8.273], [3.272, 8.268, 6.188], [9.987, 6.098, 7.918], [8.67, 9.215, 6.479], [1.891, 0.118, 5.647], [8.272, 8.149, 10.736], [4.352, 3.371, 7.525], [5.102, 0.614, 11.121], [10.084, 5.055, 5.516], [0.534, 0.724, 6.351], [9.542, 4.282, 10.062], [1.067, 7.062, 5.969], [3.644, 8.007, 11.008], [5.868, 5.442, 14.66], [8.748, 9.251, 8.1], [8.274, 3.358, 5.107], [9.363, 3.619, 7.546], [5.638, 2.512, 8.113], [4.089, 2.96, 11.884], [6.707, 0.401, 11.318], [4.591, 5.939, 12.482], [0.615, 4.272, 10.509], [4.597, 10.316, 5.548], [0.81, 0.624, 7.98], [6.348, 6.304, 8.854], [2.365, 9.015, 11.375], [3.314, 7.792, 14.927], [2.168, 0.381, 8.87], [7.698, 5.417, 8.849], [7.556, 1.681, 11.763], [1.455, 4.312, 9.03], [0.215, 7.862, 18.184], [9.142, 6.428, 18.416], [7.319, 8.911, 20.197], [1.998, 0.812, 23.46], [1.995, 10.32, 19.732], [9.168, 3.684, 18.14], [3.747, 7.211, 23.892], [3.747, 10.018, 23.833], [7.246, 10.02, 23.84], [7.249, 1.961, 23.891], [3.748, 4.769, 23.838], [7.19, 0.903, 19.507], [7.285, 3.663, 20.284], [7.221, 7.941, 16.375], [8.988, 4.815, 21.884], [1.877, 9.029, 18.2], [8.997, 7.537, 22.077], [8.997, 0.815, 23.463], [5.496, 10.063, 21.879], [3.89, 3.379, 16.381], [1.515, 6.43, 18.714], [5.454, 10.306, 19.718], [0.142, 8.89, 20.138], [1.998, 6.063, 23.465], [7.142, 6.158, 19.896], [4.789, 7.948, 14.134], [8.987, 10.064, 21.878], [1.905, 1.209, 18.148], [7.246, 4.771, 23.846], [5.497, 4.815, 21.883], [5.499, 0.814, 23.464], [3.753, 3.522, 20.128], [5.566, 4.849, 19.737], [3.692, 8.954, 20.243], [3.748, 1.959, 23.89], [0.248, 3.4, 22.365], [0.264, 2.394, 18.652], [2.153, 4.892, 19.803], [1.995, 4.811, 21.882], [0.218, 1.008, 20.114], [3.75, 8.649, 22.362], [1.998, 2.284, 22.073], [5.498, 7.536, 22.079], [1.995, 10.06, 21.877], [5.508, 4.456, 16.457], [8.812, 4.859, 19.753], [0.246, 10.019, 23.83], [0.249, 7.211, 23.89], [3.768, 0.93, 19.846], [1.504, 1.122, 13.996], [0.248, 8.648, 22.36], [2.24, 8.976, 14.49], [7.248, 3.404, 22.367], [8.976, 10.328, 19.723], [7.249, 7.213, 23.893], [3.748, 3.4, 22.364], [0.218, 3.878, 20.228], [7.282, 1.844, 17.576], [0.25, 1.96, 23.889], [8.996, 6.065, 23.468], [5.5, 2.287, 22.079], [5.547, 8.833, 18.326], [7.264, 7.636, 18.457], [5.499, 6.064, 23.468], [8.998, 2.288, 22.076], [0.247, 4.769, 23.836], [1.922, 3.661, 18.26], [3.669, 2.368, 18.264], [3.864, 5.996, 19.916], [1.998, 7.534, 22.075], [9.248, 1.137, 17.992], [7.247, 8.654, 22.365], [2.589, 6.422, 14.571], [6.961, 7.045, 12.851], [10.401, 7.787, 16.155], [6.42, 3.822, 11.798], [5.368, 9.795, 16.172], [8.741, 9.238, 15.799], [5.629, 3.37, 18.314], [7.175, 3.408, 16.226], [2.861, 10.253, 12.319], [0.141, 0.918, 12.035], [0.554, 7.214, 13.915], [3.602, 7.602, 18.5], [5.224, 0.912, 17.74], [2.156, 3.786, 13.824], [7.325, 0.412, 16.164], [9.052, 5.191, 16.085], [8.905, 9.021, 18.125], [3.826, 8.085, 16.405]]}, "structure_after_r2SCAN": {"cell_angstrom": [10.5, 10.5, 29.0], "elements": "O Si O O O O O O O O O O O Si Si Si O O Si Si O O O O Si Si O Si Si O Si O Si O O O O Si O Si Si O O O Si O O O O O Si O O O O O O O Si O Si O Si O O Si Si Si Si O O O Hf O O Hf Hf O O O O O O O O O O O O Hf O O O Hf O Hf O O O O O O Hf O Hf O O Hf Hf Hf O O Hf O O O Hf Hf O O O O Hf O Hf Hf O Hf O Hf O Hf O O Hf Hf O O O Hf O O O Hf O O O Sr Y Y O O O Sr Y Y O Sr O Sr O O", "tags": "011001110001000011001101111100011001001110000010100101100001111000110011111211222221112122211112112122211122112122221122112121221122211222111212111111111111111111", "positions_angstrom": [[9.02, 7.674, 5.988], [7.835, 8.359, 12.249], [3.505, 5.513, 9.945], [6.569, 7.898, 8.598], [5.704, 0.952, 7.64], [3.898, 0.296, 14.612], [9.02, 8.568, 13.326], [2.905, 1.571, 9.725], [7.184, 9.766, 6.05], [5.627, 4.313, 5.422], [6.888, 3.154, 7.307], [1.034, 8.262, 11.892], [9.786, 10.264, 5.948], [10.114, 6.482, 6.326], [3.222, 9.884, 6.268], [6.782, 3.162, 5.679], [5.513, 5.931, 17.496], [0.896, 3.12, 11.543], [4.653, 4.762, 6.688], [9.652, 3.538, 5.963], [5.792, 6.261, 10.351], [1.082, 5.822, 10.724], [3.261, 10.345, 7.82], [5.449, 2.667, 9.707], [5.578, 6.65, 13.463], [2.031, 5.782, 9.356], [1.746, 9.743, 9.928], [4.282, 6.508, 10.924], [9.175, 4.836, 8.585], [6.327, 1.685, 5.188], [5.993, 0.391, 6.116], [7.155, 10.311, 9.82], [2.544, -0.019, 13.847], [0.166, 2.249, 5.821], [3.303, 5.57, 6.264], [-0.1, 5.134, 14.038], [5.41, 5.811, 7.654], [2.508, 6.942, 6.68], [6.839, 9.637, 12.326], [4.21, 1.933, 10.675], [7.692, 8.891, 9.294], [2.224, 7.022, 8.273], [3.272, 8.268, 6.188], [9.987, 6.098, 7.918], [8.67, 9.215, 6.479], [1.891, 0.118, 5.647], [8.293, 8.175, 10.666], [4.352, 3.371, 7.525], [5.044, 0.599, 11.093], [10.084, 5.055, 5.516], [0.534, 0.724, 6.351], [9.552, 4.278, 10.05], [1.067, 7.062, 5.969], [3.588, 7.969, 10.945], [5.929, 5.455, 14.466], [8.748, 9.251, 8.1], [8.274, 3.358, 5.107], [9.363, 3.619, 7.546], [5.638, 2.512, 8.113], [4.042, 2.942, 11.883], [6.647, 0.39, 11.276], [4.571, 5.892, 12.393], [0.627, 4.226, 10.46], [4.597, 10.316, 5.548], [0.81, 0.624, 7.98], [6.348, 6.304, 8.854], [2.294, 8.97, 11.281], [3.23, 7.729, 14.666], [2.168, 0.381, 8.87], [7.698, 5.417, 8.849], [7.502, 1.652, 11.748], [1.443, 4.291, 8.965], [0.067, 7.807, 17.866], [8.979, 6.374, 18.066], [7.166, 8.891, 19.834], [1.83, 0.805, 23.08], [1.832, 10.295, 19.354], [8.928, 3.6, 17.771], [3.579, 7.203, 23.512], [3.578, 10.01, 23.453], [7.077, 10.012, 23.46], [7.08, 1.954, 23.511], [3.579, 4.761, 23.458], [7.058, 0.882, 19.151], [7.106, 3.633, 19.907], [7.098, 7.968, 16.029], [8.819, 4.808, 21.504], [1.717, 8.99, 17.839], [8.828, 7.529, 21.696], [8.828, 0.807, 23.083], [5.328, 10.056, 21.499], [3.713, 3.366, 15.968], [1.361, 6.384, 18.371], [5.303, 10.3, 19.346], [-0.004, 8.868, 19.781], [1.829, 6.055, 23.085], [6.98, 6.132, 19.556], [4.718, 7.954, 13.894], [8.818, 10.056, 21.498], [1.734, 1.165, 17.759], [7.077, 4.763, 23.466], [5.328, 4.807, 21.503], [5.33, 0.806, 23.084], [3.58, 3.482, 19.735], [5.402, 4.826, 19.369], [3.529, 8.956, 19.877], [3.579, 1.951, 23.51], [0.08, 3.392, 21.984], [0.09, 2.349, 18.255], [1.986, 4.832, 19.422], [1.827, 4.803, 21.502], [0.054, 0.998, 19.735], [3.581, 8.641, 21.982], [1.83, 2.277, 21.693], [5.329, 7.528, 21.699], [1.826, 10.052, 21.497], [5.355, 4.395, 16.14], [8.636, 4.812, 19.385], [0.077, 10.011, 23.45], [0.08, 7.203, 23.51], [3.6, 0.912, 19.448], [1.316, 1.026, 13.923], [0.08, 8.64, 21.98], [2.14, 8.907, 14.302], [7.079, 3.397, 21.987], [8.819, 10.304, 19.364], [7.08, 7.205, 23.513], [3.58, 3.392, 21.984], [0.048, 3.844, 19.828], [7.149, 1.821, 17.216], [0.081, 1.952, 23.509], [8.828, 6.058, 23.088], [5.331, 2.279, 21.698], [5.404, 8.801, 17.995], [7.109, 7.603, 18.117], [5.33, 6.056, 23.088], [8.829, 2.28, 21.696], [0.078, 4.762, 23.456], [1.753, 3.621, 17.853], [3.492, 2.318, 17.875], [3.698, 5.947, 19.557], [1.829, 7.526, 21.695], [9.118, 1.052, 17.583], [7.079, 8.646, 21.984], [2.523, 6.355, 14.3], [6.964, 7.05, 12.719], [10.272, 7.734, 15.859], [6.355, 3.757, 11.969], [5.303, 9.722, 15.855], [8.671, 9.285, 15.546], [5.451, 3.332, 17.941], [6.988, 3.326, 15.818], [2.731, 10.244, 12.203], [0.082, 0.879, 11.902], [0.455, 7.143, 13.715], [3.438, 7.571, 18.189], [5.109, 0.883, 17.395], [2.074, 3.731, 13.787], [7.201, 0.398, 15.814], [8.801, 5.202, 15.739], [8.759, 8.964, 17.806], [3.759, 7.996, 16.13]]}, "run_times": ["melt and quench of 2 cells with the learned potential PET-MAD, 64 runs (162 atoms): 1,998 to 7,492 s each on 4 vCPUs (AMD EPYC, Intel Xeon).", "r²SCAN relaxation, 128 runs (162 atoms): 122 to 1,138 s each on 16 vCPUs (AMD EPYC, Intel Xeon).", "HSE06 single point, 4 runs (162 atoms): 464 to 1,174 s each on 16 vCPUs (AMD EPYC, Intel Xeon)."]}